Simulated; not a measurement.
{"formula": "Sc3CoIr2", "space_group": "Cmmm", "property": "magnetic ground state among collinear orders", "method": {"name": "r²SCAN", "program": "dft", "known_error": "On metals of V to Ni other than oxides and halides in our tests, it told rightly whether a magnet has a net moment or is an antiferromagnet in 82 of 96, made strong magnets' net moments 14% too large on average, and gave moments to 13 of 22 that have no magnetic order. Its competing phases and elements may have used any of our builds. Put on one zero, their energies agreed within 0.13 meV per atom in nine of ten, but about one magnetic run in fifty ended in another state."}, "notes": ["The moments are spins alone, and a site's is that within a sphere whose radius is about 0.4 of its atom's shortest bond.", "A label such as Sc1 counts that element's sites, in the structure's order.", "The values with spin–orbit coupling rest on a further run, with no atom moved and the spins started along c. All the others leave it out.", "The polarisation is averaged over about 0.1 eV.", "Moments that are too large can reverse the polarisation's sign, as they do in iron.", "r²SCAN puts the magnetic metals Cr, Fe and Co too low in energy beside many of their compounds, so one that has been made can seem unstable, most of all where that element is among its competing phases.", "In our tests r²SCAN made most magnetic metals' net moments too large, a few by over half. A weak moment can be several times too large, and even a large one may not be real."], "caution": "Some of these results are doubtful; see the notes after them.", "structure": {"cell": {"a": 4.506, "b": 13.513, "c": 6.407}, "sites": [["Sc", "4k", 0, 0, 0.247], ["Sc", "8n", 0, 0.3318, 0.2451], ["Co", "4i", 0, 0.1667, 0], ["Ir", "2b", 0.5, 0, 0], ["Ir", "2c", 0.5, 0, 0.5], ["Ir", "4j", 0, 0.1663, 0.5]], "relaxed_in": "r²SCAN", "starting_structure": "a calculated one from the Alexandria database"}, "values": {"magnetic_order": "ferrimagnetic", "kind_of_order_is_decided_in_this_method": true, "net_moment_μB_per_formula_unit": 0.3, "magnetisation_T": 0.036, "site_moments_μB": {"Sc1": -0.13, "Sc2": -0.16, "Co": 1.29, "Ir1": 0.12, "Ir2": -0.05}, "spin_polarisation_at_fermi_level_percent": 24, "with_spin_orbit": {"sizes_of_spin_moments_μB": {"Sc": 0.16, "Co": 1.28}, "net_spin_moment_μB_per_formula_unit": 0.22}, "without_it_on_the_same_k_points": {"sizes_of_spin_moments_μB": {"Sc": 0.16, "Co": 1.28}, "net_spin_moment_μB_per_formula_unit": 0.18}, "list_of_orders": [{"order": "parallel spins", "energy_meV_per_magnetic_atom": 0}, {"order": "spins opposed in none of the Co–Co pairs at 3.19 Å, none at 4.51 Å and half at 6.41 Å", "energy_meV_per_magnetic_atom": 35}, {"order": "spins opposed in none of the Co–Co pairs at 3.19 Å, none at 4.51 Å and all at 6.41 Å", "energy_meV_per_magnetic_atom": 40}, {"order": "spins opposed in half of the Co–Co pairs at 3.19 Å, all at 4.51 Å and none at 6.41 Å", "energy_meV_per_magnetic_atom": 41}, {"order": "spins opposed in all of the Co–Co pairs at 3.19 Å, 1/3 at 4.51 Å and none at 6.41 Å", "energy_meV_per_magnetic_atom": 120}]}, "ground_state": {"method": "r²SCAN", "program": "dft", "energy_above_hull_meV_per_atom": 14}, "notes_on_the_results": {"notes": ["By their coarse meshes of k-points, the list's energies can be several meV off.", "Another structure of this formula, one built by analogy with a form of Sc₃RhIr₂, in space group P-3m1, lies 12 meV per atom below the crystal.", "The sites' moments are largely cancelled by an opposed spin that is spread over the other atoms and between them.", "This is the lowest state found from 14 collinear starts. The list's distances and energies, per Co, are from rougher runs with fewer k-points, on the structure relaxed from parallel spins. With the two compared states relaxed and with the full k-points, the best other state whose large spins aren't parallel (spins opposed in none of the pairs at 3.19 Å, none at 4.51 Å and all at 6.41 Å) lies 32 meV per Co higher. The list leaves out further states, from +95 up."]}}